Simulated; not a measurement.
{"material": "amorphous Sr₀.₈Mg₀.₂O₁ on 4H-SiC", "family": "amorphous insulators on GaN and silicon carbide", "design": {"channel": "4H-SiC", "host": "Sr", "guest": "Mg", "share": 0.2, "nitrogen": 0}, "what": "one cell of amorphous Sr₀.₈Mg₀.₂O₁", "formula": "Mg11Sr44O55", "method": "Quenched from the melt with the learned potential PET-MAD, which also gave the vibrations, and relaxed with its cell in r²SCAN (our DFT code). The gap with vibrations is from one snapshot, so its difference from the gap at rest is noisy. A gap is at Γ. It passes over one filled level for every 20 anions, and up to as many empty ones that are spread over fewer than ten atoms. Our DFT code is version 0.2.0, and VASP is version 6.6.1, in our patched build r10. PET-MAD gives forces in two ways, as the gradient of its energy and by a quicker direct prediction, which needn't agree with it. This cell was quenched with the gradient, and the glasses in the method's own check against measurements with the direct forces. The optical permittivity is from r²SCAN in VASP.", "check_against_measurements": {"summary": "Barriers for holes were compared with 18 photoemission values from three groups, mostly of simple oxides on GaN. A change of insulator within one group's values was 0.63 eV off, against 1.03 eV for predicting no change, but among the metal oxides alone it was hardly better than predicting no change. Barriers for electrons failed the same check (1.6 eV off, no better than no change), and oxynitrides, the interface's own dipole and the other properties are unchecked.", "properties": {"barrier for holes": {"bar": "missed, with an error in a change of 0.63 eV, where 0.5 was allowed and predicting no change gives 1.03", "least_change_taken_as_resolved": "0.65 eV"}}, "failed": {"barrier for electrons": "an error in a change of 1.63 eV, against a bar of 0.50 and 1.60 for predicting no change"}}, "known_limit": "Against 12 measured cases on GaN and SiC, ten of this method's conduction edges were within about 0.8 eV, as often high as low. MgO's was about 3 eV too low, and that of an oxide of Al and Ti 1.5 eV too high. So a change in the barrier for electrons between insulators was no better than predicting none.", "caveats": ["By our own rule, a cell is partly crystallised if its cations' strongest Bragg peak is over half a perfect crystal's. Glassy ones have 0.15 to 0.4 of it, and some lie between.", "The hybrid's gaps of these glasses can miss those of real films by about 2 eV either way. Silica's is 9.9 eV against a measured 8.9 (Afanas'ev and Stesmans, 2000), and MgO's barriers on GaN are 2.3 eV for holes and 0.1 for electrons, against a measured 1.2 and 2.8 (Supardan and colleagues, 2019)."], "quench_ps": 13.8, "partly_crystallised": false, "density_g_cm3": 4.125, "optical_permittivity_zz": 3.301, "gap_ev": {"r2scan": 2.554, "hse06": 3.493, "dielectric_dependent_pbe0": 4.658, "dielectric_dependent_pbe0_with_vibrations": 4.689}, "cations": {"Mg": {"anions_around": 4.0, "median_bond_angstrom": 2.001}, "Sr": {"anions_around": 5.159, "median_bond_angstrom": 2.496}}, "largest_force_left_ev_angstrom": 0.045, "structure_from_learned_potential": {"lattice_angstrom": [[12.642, 0.0, 0.0], [0.0, 12.642, 0.0], [0.0, 0.0, 12.642]], "sites_fractional": [["Mg", 0.8638, 0.5897, 0.4137], ["O", 0.1181, 0.1368, 0.7342], ["Sr", 0.8836, 0.1751, 0.3683], ["Mg", 0.838, 0.346, 0.5373], ["O", 0.3015, 0.4928, 0.1077], ["O", 0.1886, 0.3123, 0.3751], ["O", 0.381, 0.1618, 0.8703], ["Sr", 0.4602, 0.8652, 0.3319], ["Sr", 0.1063, 0.2311, 0.2125], ["O", 0.6274, 0.1308, 0.0894], ["Sr", 0.1892, 0.808, 0.7515], ["O", 0.3454, 0.6004, 0.653], ["O", 0.1215, 0.9108, 0.9002], ["O", 0.6791, 0.4646, 0.1588], ["Sr", 0.9547, 0.8399, 0.9798], ["Mg", 0.1464, 0.9412, 0.3998], ["Sr", 0.7126, 0.6764, 0.1318], ["O", 0.7955, 0.0072, 0.713], ["Mg", 0.9241, 0.5977, 0.9778], ["Sr", 0.4895, 0.7768, 0.5953], ["O", 0.8577, 0.9845, 0.0711], ["Mg", 0.3149, 0.3463, 0.0321], ["Sr", 0.2954, 0.3884, 0.5265], ["O", 0.1543, 0.3786, 0.6565], ["Sr", 0.2091, 0.5286, 0.7794], ["O", 0.062, 0.078, 0.3727], ["O", 0.3683, 0.8748, 0.7073], ["O", 0.0406, 0.6751, 0.0579], ["O", 0.293, 0.2335, 0.1512], ["Sr", 0.0218, 0.6657, 0.2504], ["Sr", 0.2181, 0.7866, 0.016], ["O", 0.4308, 0.3509, 0.6611], ["O", 0.9693, 0.3274, 0.4545], ["O", 0.9462, 0.8128, 0.7718], ["Sr", 0.798, 0.2014, 0.7385], ["Sr", 0.8698, 0.4087, 0.1604], ["O", 0.0215, 0.565, 0.4204], ["Sr", 0.9718, 0.7962, 0.5774], ["O", 0.0827, 0.6557, 0.663], ["O", 0.5282, 0.507, 0.8062], ["O", 0.2041, 0.3543, 0.9206], ["Sr", 0.7138, 0.0104, 0.1948], ["Mg", 0.942, 0.1181, 0.0512], ["O", 0.8331, 0.5841, 0.7473], ["O", 0.3466, 0.9738, 0.0139], ["Mg", 0.4329, 0.5832, 0.4308], ["Sr", 0.6842, 0.5866, 0.8787], ["Sr", 0.4488, 0.6808, 0.8327], ["Sr", 0.1976, 0.0798, 0.9434], ["O", 0.5859, 0.8966, 0.4799], ["Sr", 0.7331, 0.8102, 0.3761], ["O", 0.0178, 0.5359, 0.8598], ["O", 0.836, 0.6579, 0.2761], ["Sr", 0.221, 0.6743, 0.518], ["Sr", 0.4415, 0.9867, 0.8394], ["Sr", 0.0098, 0.4868, 0.598], ["O", 0.0851, 0.0692, 0.1054], ["Sr", 0.3093, 0.648, 0.2485], ["O", 0.1469, 0.877, 0.5427], ["O", 0.3888, 0.7312, 0.4351], ["Sr", 0.1043, 0.2035, 0.5302], ["Sr", 0.0501, 0.2916, 0.8185], ["O", 0.4736, 0.3395, 0.0259], ["O", 0.1042, 0.8447, 0.2805], ["O", 0.5566, 0.6716, 0.0003], ["O", 0.538, 0.5177, 0.5259], ["O", 0.8943, 0.3598, 0.6968], ["O", 0.9005, 0.2143, 0.1766], ["O", 0.7772, 0.4696, 0.4679], ["O", 0.2631, 0.6827, 0.879], ["O", 0.9276, 0.1515, 0.8987], ["Sr", 0.1303, 0.4984, 0.0352], ["Sr", 0.7085, 0.5947, 0.6065], ["O", 0.8428, 0.4598, 0.9725], ["Sr", 0.3067, 0.9834, 0.5653], ["Sr", 0.9722, 0.971, 0.2384], ["Sr", 0.5649, 0.3131, 0.538], ["O", 0.2947, 0.1703, 0.5484], ["O", 0.8231, 0.7082, 0.5075], ["Sr", 0.2448, 0.9645, 0.1847], ["Sr", 0.9872, 0.0081, 0.7791], ["O", 0.6687, 0.2381, 0.8609], ["O", 0.3016, 0.9851, 0.3672], ["O", 0.4744, 0.5581, 0.2804], ["Sr", 0.6206, 0.4552, 0.337], ["O", 0.8105, 0.9924, 0.3662], ["Sr", 0.4428, 0.148, 0.0577], ["Sr", 0.3347, 0.1737, 0.3666], ["Mg", 0.8822, 0.4593, 0.8189], ["Sr", 0.5088, 0.8456, 0.0594], ["O", 0.3506, 0.8062, 0.1693], ["O", 0.8168, 0.7079, 0.9683], ["Sr", 0.6713, 0.3078, 0.0402], ["O", 0.7478, 0.2186, 0.5369], ["Sr", 0.7392, 0.8322, 0.7975], ["O", 0.0505, 0.4416, 0.2075], ["Sr", 0.3361, 0.3979, 0.2699], ["Mg", 0.9674, 0.6592, 0.771], ["Sr", 0.7211, 0.0642, 0.9349], ["Mg", 0.4646, 0.5034, 0.6658], ["O", 0.6033, 0.9242, 0.9055], ["O", 0.6264, 0.8413, 0.2125], ["O", 0.4705, 0.3121, 0.3823], ["O", 0.2829, 0.5329, 0.4056], ["Mg", 0.0694, 0.4226, 0.3643], ["Sr", 0.2839, 0.2377, 0.7291], ["O", 0.6137, 0.7159, 0.7245], ["Sr", 0.5032, 0.319, 0.837], ["Sr", 0.7166, 0.0228, 0.5384], ["Sr", 0.4945, 0.5195, 0.0892]]}, "structure_after_r2scan": {"lattice_angstrom": [[12.603, 0.042, 0.117], [0.042, 12.475, 0.033], [0.117, 0.033, 12.811]], "sites_fractional": [["Mg", 0.8606, 0.5844, 0.4195], ["O", 0.1229, 0.1344, 0.739], ["Sr", 0.8872, 0.1721, 0.3702], ["Mg", 0.8392, 0.3419, 0.5415], ["O", 0.2963, 0.4966, 0.1135], ["O", 0.1915, 0.3104, 0.375], ["O", 0.3843, 0.1606, 0.863], ["Sr", 0.4621, 0.8641, 0.3289], ["Sr", 0.1107, 0.2299, 0.2138], ["O", 0.626, 0.1361, 0.0937], ["Sr", 0.1888, 0.8028, 0.7547], ["O", 0.3413, 0.6062, 0.6592], ["O", 0.1237, 0.9087, 0.902], ["O", 0.6744, 0.4689, 0.1574], ["Sr", 0.9538, 0.8375, 0.9805], ["Mg", 0.1496, 0.9364, 0.3951], ["Sr", 0.7114, 0.6757, 0.1309], ["O", 0.8076, 0.0014, 0.7009], ["Mg", 0.9186, 0.5937, 0.9767], ["Sr", 0.4893, 0.7715, 0.5937], ["O", 0.8593, 0.9834, 0.0779], ["Mg", 0.3144, 0.3501, 0.0353], ["Sr", 0.2978, 0.3846, 0.5234], ["O", 0.1571, 0.3748, 0.6567], ["Sr", 0.2081, 0.524, 0.7806], ["O", 0.0644, 0.0751, 0.3684], ["O", 0.3675, 0.8714, 0.7074], ["O", 0.0305, 0.6711, 0.0607], ["O", 0.299, 0.233, 0.1526], ["Sr", 0.0153, 0.6573, 0.2513], ["Sr", 0.2213, 0.79, 0.0174], ["O", 0.4337, 0.3521, 0.6544], ["O", 0.971, 0.3223, 0.4589], ["O", 0.95, 0.8111, 0.7788], ["Sr", 0.7962, 0.1948, 0.7381], ["Sr", 0.8676, 0.4067, 0.1597], ["O", 0.0179, 0.5608, 0.4224], ["Sr", 0.9669, 0.8009, 0.584], ["O", 0.0806, 0.6531, 0.665], ["O", 0.5333, 0.5101, 0.7933], ["O", 0.2052, 0.3548, 0.9245], ["Sr", 0.7147, 0.0159, 0.2009], ["Mg", 0.9446, 0.1171, 0.0545], ["O", 0.8324, 0.5833, 0.7473], ["O", 0.3491, 0.9714, 0.0075], ["Mg", 0.4282, 0.5909, 0.4281], ["Sr", 0.6811, 0.5906, 0.8778], ["Sr", 0.445, 0.6815, 0.8298], ["Sr", 0.2, 0.0798, 0.939], ["O", 0.5821, 0.8968, 0.4772], ["Sr", 0.7314, 0.8068, 0.3758], ["O", 0.0144, 0.53, 0.861], ["O", 0.827, 0.6457, 0.2803], ["Sr", 0.2158, 0.6747, 0.5221], ["Sr", 0.4461, 0.9845, 0.8345], ["Sr", 0.0108, 0.4835, 0.5997], ["O", 0.0887, 0.0688, 0.104], ["Sr", 0.2971, 0.6603, 0.2555], ["O", 0.1446, 0.8761, 0.5386], ["O", 0.3799, 0.7397, 0.4385], ["Sr", 0.1076, 0.1968, 0.5284], ["Sr", 0.0519, 0.2917, 0.8193], ["O", 0.472, 0.3471, 0.0188], ["O", 0.1122, 0.8373, 0.2761], ["O", 0.5528, 0.6743, 0.9962], ["O", 0.5355, 0.5363, 0.5243], ["O", 0.8939, 0.3549, 0.6984], ["O", 0.9028, 0.2119, 0.1806], ["O", 0.7702, 0.4643, 0.4751], ["O", 0.2589, 0.6772, 0.8845], ["O", 0.9262, 0.1481, 0.9025], ["Sr", 0.1297, 0.502, 0.0347], ["Sr", 0.7062, 0.5972, 0.6124], ["O", 0.8343, 0.456, 0.9713], ["Sr", 0.3117, 0.9727, 0.5566], ["Sr", 0.9765, 0.967, 0.2372], ["Sr", 0.5756, 0.3248, 0.5336], ["O", 0.2976, 0.1635, 0.5436], ["O", 0.8233, 0.7089, 0.5089], ["Sr", 0.2497, 0.9702, 0.1817], ["Sr", 0.991, 0.0067, 0.7818], ["O", 0.6661, 0.2357, 0.8617], ["O", 0.304, 0.9857, 0.3612], ["O", 0.4703, 0.57, 0.2801], ["Sr", 0.6213, 0.4698, 0.3351], ["O", 0.8133, 0.9884, 0.3651], ["Sr", 0.4449, 0.1499, 0.0466], ["Sr", 0.3437, 0.1744, 0.3645], ["Mg", 0.8772, 0.4551, 0.8191], ["Sr", 0.5131, 0.8495, 0.0584], ["O", 0.3559, 0.8098, 0.1688], ["O", 0.8133, 0.7074, 0.9676], ["Sr", 0.6667, 0.3169, 0.0355], ["O", 0.7477, 0.2145, 0.54], ["Sr", 0.7419, 0.8361, 0.7988], ["O", 0.0468, 0.4408, 0.2106], ["Sr", 0.3368, 0.4031, 0.2718], ["Mg", 0.9668, 0.656, 0.7731], ["Sr", 0.7252, 0.0689, 0.9459], ["Mg", 0.4612, 0.5073, 0.6607], ["O", 0.6087, 0.9318, 0.9067], ["O", 0.6296, 0.8428, 0.2122], ["O", 0.4748, 0.3217, 0.3838], ["O", 0.282, 0.5342, 0.4083], ["Mg", 0.0671, 0.4188, 0.366], ["Sr", 0.2888, 0.2311, 0.7206], ["O", 0.6136, 0.7255, 0.7268], ["Sr", 0.5022, 0.3219, 0.8321], ["Sr", 0.7171, 0.0188, 0.5362], ["Sr", 0.4878, 0.5278, 0.093]]}, "run_times": ["r²SCAN and HSE06 on the channel's crystal in our DFT code (8 atoms): 8 s on 16 vCPUs (Intel Xeon).", "melt and quench of the insulator on the channel with PET-MAD, 10 runs (280 atoms): 1,104 to 1,965 s each on 16 vCPUs (AMD EPYC).", "r²SCAN relaxation of the stack in our DFT code, 10 runs (376 atoms): 377 to 716 s each on 16 vCPUs (Intel Xeon).", "melt, quench and vibrations of the glass with PET-MAD, on its energy's gradient, 6 runs (110 atoms): 3,801 to 3,908 s each on 4 vCPUs (AMD EPYC).", "r²SCAN relaxation of the glass in our DFT code, 6 runs (110 atoms): 100 to 618 s each on 16 vCPUs (AMD EPYC, Intel Xeon).", "levels of the glass in our DFT code, once with HSE06 and twice with dielectric-dependent PBE0, 6 runs (110 atoms): 324 to 875 s each on 16 vCPUs (AMD EPYC, Intel Xeon)."]}